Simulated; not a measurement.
{"formula": "La2Cu4Ga3Al", "space_group": "P-4m2", "property": "electric field gradients and quadrupole couplings", "method": {"name": "r²SCAN", "program": "dft", "known_error": "In our tests on 74 crystals, 83 quadrupole couplings of various elements lay typically 10% from the measured ones, and within 25% four times in five, though small ones can be far off."}, "notes": ["The gradients are for atoms at rest. Vzz is the tensor's principal value of largest size. A coupling is the size of eQVzz/h, for the isotope's tabulated quadrupole moment Q (Stone, IAEA, INDC(NDS)-0833, 2021). A site's number counts its element's sites in the structure's order."], "caution": "Some of these results are doubtful; see the notes after them.", "values": {"sites": {"La": {"Vzz_1e21_V_per_m2": 5.97, "asymmetry": 0.27, "isotope": "139La", "quadrupole_coupling_size_MHz": 29.8, "highest_NQR_line_MHz": 6.33}, "Cu1": {"Vzz_1e21_V_per_m2": 0.09, "asymmetry": 0.0, "Vzz_axis": "along c", "isotope": "63Cu", "quadrupole_coupling_size_MHz": 0.485, "highest_NQR_line_MHz": 0.242}, "Cu2": {"Vzz_1e21_V_per_m2": 0.1, "asymmetry": 0.0, "Vzz_axis": "along c", "isotope": "63Cu", "quadrupole_coupling_size_MHz": 0.556, "highest_NQR_line_MHz": 0.278}, "Cu3": {"Vzz_1e21_V_per_m2": -0.47, "asymmetry": 0.51, "Vzz_axis": "at right angles to c", "isotope": "63Cu", "quadrupole_coupling_size_MHz": 2.5, "highest_NQR_line_MHz": 1.31}, "Ga1": {"Vzz_1e21_V_per_m2": -3.35, "asymmetry": 0.0, "isotope": "69Ga", "quadrupole_coupling_size_MHz": 13.9, "highest_NQR_line_MHz": 6.94}, "Ga2": {"Vzz_1e21_V_per_m2": 1.69, "asymmetry": 0.04, "isotope": "69Ga", "quadrupole_coupling_size_MHz": 6.97, "highest_NQR_line_MHz": 3.49}, "Al": {"Vzz_1e21_V_per_m2": -1.63, "asymmetry": 0.0, "isotope": "27Al", "quadrupole_coupling_size_MHz": 5.79, "highest_NQR_line_MHz": 1.74}}}, "structure": {"cell": {"a": 4.262, "c": 10.122}, "sites": [["La", "2g", 0, 0.5, 0.2432], ["Cu", "1a", 0, 0, 0], ["Cu", "1b", 0.5, 0.5, 0], ["Cu", "2g", 0, 0.5, 0.6306], ["Ga", "1c", 0.5, 0.5, 0.5], ["Ga", "2g", 0, 0.5, 0.8749], ["Al", "1d", 0, 0, 0.5]], "relaxed_in": "r²SCAN", "starting_structure": "a calculated one from the Alexandria database"}, "ground_state": {"method": "r²SCAN", "program": "dft", "energy_above_hull_meV_per_atom": 35, "magnetic_order": "none"}, "notes_on_the_results": {"notes": ["At Cu1, a coarser mesh of k-points changes the gradient by 10%.", "By Löwdin's projections, Cu1's d orbitals hold 9.69 electrons, and dxy + dx²−y² − (dxz + dyz)/2 − dz² is +0.01, with z along the axis of Vzz; Cu2's d orbitals hold 9.69 electrons, and dxy + dx²−y² − (dxz + dyz)/2 − dz² is +0.01, with z along the axis of Vzz; Cu3's d orbitals hold 9.68 electrons, and dxy + dx²−y² − (dxz + dyz)/2 − dz² is 0.00, with z along the axis of Vzz. These counts move charge from anions to cations, so they compare only between sites with like neighbours, and to about 0.03 electron. A positive imbalance makes Vzz more positive, but uneven p orbitals, which aren't counted, often outweigh it.", "At La, Ga1, Ga2 and Al, a coarser mesh of k-points may change the gradient by up to a quarter, or by 0.04 × 10²¹ V/m² where it is small."]}, "run_times": {"this_property": ["r²SCAN single point with electric field gradients (10 atoms, 2,250 k-points): 37 s on 16 vCPUs (AMD EPYC).", "r²SCAN single point with electric field gradients (10 atoms, 1,024 k-points): 68 s on 4 vCPUs (AMD EPYC).", "r²SCAN single point (10 atoms, 486 k-points): 60 s on 4 vCPUs (AMD EPYC).", "Together these used 18 vCPU-minutes."]}}